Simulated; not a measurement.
{"formula": "InTaO4", "space_group": "P2/c", "property": "an insulator's quasiparticle gap, as photoemission measures it", "method": {"name": "a repeat of G₀W₀, starting from the crystal as relaxed in r²SCAN", "program": "VASP 6.6.1", "settings": {"start": "r²SCAN"}, "as_run": ["G₀W₀ was repeated only on a coarser k-mesh and with the smaller bases, with no estimate of the repeat's own error. The corrections for finer meshes and for the largest basis are our DFT code's in both results, and are unchecked."], "by_quantity": ["band gap, least direct gap: G₀W₀ from r²SCAN"], "the_first_calculation_in_general": "One step of many-body perturbation theory corrects a starting functional's band edges for screened exchange and correlation. Excitons, phonons and spin–orbit coupling, which usually lower absorption edges, are left out. Started from r²SCAN it averaged 0.1 eV above 24 simple solids' measured gaps, and started from HSE06 0.3, scattering by 0.2. From r²SCAN, shallow filled d levels left gaps too narrow, by 1.4 eV in CuCl and 0.5 in ZnO, probably partly because our basis is incomplete. Our DFT code calculates the quasiparticle levels. Our own scripts extrapolate them in plane waves and k-points, interpolate the corrections onto the crystal's denser bands, and for heavy atoms may estimate spin–orbit coupling from its effect in r²SCAN."}, "caution": "Some of these results are doubtful; see the notes after them.", "structure": {"cell": {"a": 4.843, "b": 5.799, "c": 5.168, "beta": 91.31}, "sites": [["In", "2e", 0, 0.1772, 0.25], ["Ta", "2f", 0.5, 0.6733, 0.25], ["O", "4g", 0.2404, 0.1202, 0.5994], ["O", "4g", 0.2856, 0.3969, 0.0633]], "relaxed_in": "r²SCAN", "starting_structure": "a measured one from the Crystallography Open Database"}, "values": {"band_gap_by_G₀W₀_from_r²SCAN_in_eV": 5.72, "least_direct_gap_by_G₀W₀_from_r²SCAN_in_eV": 5.92, "excess_of_the_least_direct_gap_over_the_band_gap_by_G₀W₀_from_r²SCAN_in_eV": 0.21}, "notes_on_the_results": {"notes": ["VASP repeated G₀W₀ from r²SCAN on the ground state's structure, with its own PAW files, on 4 k-points. A band edge lies off that mesh, so the two codes are taken to differ there as they do on it. VASP also repeated the runs that extrapolate the basis, up to a cutoff of 165 eV in the screening, on a coarse mesh. The corrections for finer meshes and higher cutoffs are our DFT code's.", "Band gap by G₀W₀: 5.72 eV with VASP's runs in place of those of our DFT code, against 5.71 from our DFT code alone. The least direct gap is 5.92 eV, against 5.91.", "G₀W₀ was repeated only on a coarser k-mesh and with the smaller bases, with no estimate of the repeat's own error. The corrections for finer meshes and for the largest basis are our DFT code's in both results, and are unchecked."]}, "run_times": {"this_calculation": ["VASP, G₀W₀@r²SCAN quasiparticle energies with their ground state, 3 runs (12 atoms, 4 k-points): from 2.7 min (384 bands, 100 eV screening cutoff) to 5.2 min (752 bands, 165 eV screening cutoff) on 16 vCPUs, summing to 11 min."]}}